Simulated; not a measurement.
{"formula": "Ni3O4", "space_group": "Fd-3m", "property": "magnetocrystalline anisotropy and orbital moments", "method": {"name": "r²SCAN with spin–orbit coupling, by second variation with a local stand-in for r²SCAN's exchange–correlation kernel in the spins' response", "program": "dft", "known_error": "On 20 ferromagnetic metals in our tests, given their measured structures and orders, it had the measured easy direction for 15 and the anisotropy constant within a factor of two for 10, but another order can reverse its sign."}, "notes": ["The finest k-mesh has 343 points, with 84 empty bands and a smearing of 0.1 eV.", "The remaining notes are on the crystal's structure and ground state.", "r²SCAN+U can choose the wrong magnetic order, or give one to a crystal that really has none."], "caution": "The crystal's structure or ground state is in some doubt; see the notes after the results.", "values": {"anisotropy_constant_MJ_per_m3": null}, "structure": {"origin_choice": 2, "cell": {"a": 8.172}, "sites": [["Ni", "8a", 0.125, 0.125, 0.125], ["Ni", "16d", 0.5, 0.5, 0.5], ["O", "32e", 0.2571, 0.2571, 0.2571]], "relaxed_in": "r²SCAN+U (U = 2.4 eV on Ni)", "starting_structure": "a guess, made by putting other elements into another crystal's structure, and relaxing or resizing it with learned potentials"}, "ground_state": {"method": "r²SCAN+U", "program": "dft", "energy_above_hull_meV_per_atom": 51, "magnetic_order": "ferrimagnetic"}, "notes_on_the_results": {"notes": ["None of the figures below is given as a value, since it is an oxide or a halide that comes out as a metal, which is often false and then spoils the anisotropy.", "Spin–orbit coupling is added to the collinear state by second variation. In r²SCAN the spin moments within atomic spheres are Ni1 1.73, Ni2 −1.14, O 0.12 μB. This calculation leaves out the U, so its moments and gap differ from the ground state's.", "Orbital moments within atomic spheres, in second variation, with the spins along a, and positive where parallel to the atom's spin: Ni1 0.090; Ni2 0.050 μB.", "In the calculated order, spins are parallel out to 2.89 Å, and opposed in all of the Ni1–Ni2 pairs at 3.39 Å and in none of the Ni1–Ni1 pairs at 3.54 Å. An element's sites are numbered as they come in the structure. The real crystal's pattern can be another.", "The remaining notes are on the crystal's structure and ground state.", "The crystal's relaxation began in space group I4_1/amd with 14 atoms in the primitive cell, and ended within 0.03 Å of the higher symmetry of space group Fd-3m.", "The Ni ions lie on a symmetry axis and, by a rough count from the net moment, may have their d level partly filled, and no run started from a Jahn–Teller distortion that alternates from ion to ion. So r²SCAN+U could have missed a gap that needs such a distortion, or an order of the orbitals or charges.", "The crystal comes out as a metal with its U, which suits insulators: a U favours moments, and an order of charges or orbitals that would open a gap can be missed."]}, "run_times": {"this_property": ["r²SCAN single point with force-theorem magnetic anisotropy (14 atoms, 7×7×7 k-mesh, spin-polarised): 48 s on 4 vCPUs (AMD EPYC)."]}}